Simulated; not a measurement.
{"material": "amorphous Ba₀.₆Ti₀.₄O₁.₄ on GaN", "family": "amorphous insulators on GaN and silicon carbide", "design": {"channel": "GaN", "host": "Ba", "guest": "Ti", "share": 0.4, "nitrogen": 0}, "what": "one cell of amorphous Ba₀.₆Ti₀.₄O₁.₄", "formula": "Ba24Ti16O56", "method": "Quenched from the melt with the learned potential PET-MAD, which also gave the vibrations, and relaxed with its cell in r²SCAN (our DFT code). The gap with vibrations is from one snapshot, so its difference from the gap at rest is noisy. A gap is at Γ. It passes over one filled level for every 20 anions, and up to as many empty ones that are spread over fewer than ten atoms. The optical permittivity is from r²SCAN in VASP.", "check_against_measurements": {"summary": "Barriers for holes were compared with 18 photoemission values from three groups, mostly of simple oxides on GaN. A change of insulator within one group's values was 0.63 eV off, against 1.03 eV for predicting no change, but among the metal oxides alone it was hardly better than predicting no change. Barriers for electrons failed the same check (1.6 eV off, no better than no change), and oxynitrides, the interface's own dipole and the other properties are unchecked.", "properties": {"barrier for holes": {"bar": "missed, with an error in a change of 0.63 eV, where 0.5 was allowed and predicting no change gives 1.03", "least_change_taken_as_resolved": "0.65 eV"}}, "failed": {"barrier for electrons": "an error in a change of 1.63 eV, against a bar of 0.50 and 1.60 for predicting no change"}}, "known_limit": "Against 12 measured cases on GaN and SiC, ten of this method's conduction edges were within about 0.8 eV, as often high as low. MgO's was about 3 eV too low, and that of an oxide of Al and Ti 1.5 eV too high. So a change in the barrier for electrons between insulators was no better than predicting none.", "caveats": ["By our own rule, a cell is partly crystallised if its cations' strongest Bragg peak is over half a perfect crystal's. Glassy ones have 0.15 to 0.4 of it, and some lie between.", "The hybrid's gaps of these glasses can miss those of real films by about 2 eV either way. Silica's is 9.9 eV against a measured 8.9 (Afanas'ev and Stesmans, 2000), and MgO's barriers on GaN are 2.3 eV for holes and 0.1 for electrons, against a measured 1.2 and 2.8 (Supardan and colleagues, 2019)."], "quench_ps": 14.1, "partly_crystallised": false, "density_g_cm3": 4.596, "optical_permittivity_zz": 3.45, "gap_ev": {"r2scan": 4.012, "hse06": 4.953, "dielectric_dependent_pbe0": 6.026, "dielectric_dependent_pbe0_with_vibrations": 5.893}, "cations": {"Ba": {"anions_around": 6.417, "median_bond_angstrom": 2.759}, "Ti": {"anions_around": 4.188, "median_bond_angstrom": 1.819}}, "largest_force_left_ev_angstrom": 0.045, "structure_from_learned_potential": {"lattice_angstrom": [[12.242, 0.0, 0.0], [0.0, 12.242, 0.0], [0.0, 0.0, 12.242]], "sites_fractional": [["O", 0.5673, 0.0427, 0.89], ["Ba", 0.1089, 0.268, 0.796], ["Ti", 0.9157, 0.0786, 0.045], ["O", 0.0281, 0.3965, 0.6453], ["Ba", 0.201, 0.095, 0.0431], ["Ba", 0.2486, 0.7817, 0.3455], ["O", 0.6205, 0.7163, 0.9381], ["O", 0.4292, 0.3868, 0.4238], ["O", 0.0191, 0.3486, 0.1706], ["O", 0.2659, 0.9501, 0.8901], ["Ba", 0.8375, 0.0709, 0.575], ["O", 0.7591, 0.143, 0.3796], ["Ti", 0.5918, 0.7191, 0.7193], ["O", 0.6534, 0.8399, 0.3673], ["Ti", 0.7336, 0.449, 0.6543], ["Ba", 0.8884, 0.5949, 0.9005], ["Ba", 0.7887, 0.9831, 0.2743], ["O", 0.4819, 0.6154, 0.7586], ["Ba", 0.7078, 0.6287, 0.4178], ["O", 0.5864, 0.8292, 0.1448], ["Ti", 0.6268, 0.4473, 0.1675], ["Ba", 0.9992, 0.8193, 0.1199], ["O", 0.2389, 0.0494, 0.2877], ["O", 0.4458, 0.1668, 0.3281], ["O", 0.5951, 0.4394, 0.6056], ["Ti", 0.3436, 0.2763, 0.3799], ["O", 0.4773, 0.6865, 0.3296], ["O", 0.5962, 0.5897, 0.1291], ["Ti", 0.3318, 0.6048, 0.7849], ["O", 0.2372, 0.5866, 0.4041], ["Ba", 0.4272, 0.5703, 0.5256], ["O", 0.7851, 0.1423, 0.088], ["O", 0.8903, 0.9414, 0.9981], ["O", 0.3197, 0.6243, 0.9364], ["O", 0.721, 0.3903, 0.071], ["O", 0.6797, 0.4314, 0.305], ["O", 0.249, 0.3299, 0.282], ["O", 0.5594, 0.1374, 0.6419], ["Ti", 0.6088, 0.141, 0.7851], ["Ba", 0.8307, 0.2947, 0.2421], ["Ba", 0.1225, 0.5738, 0.5954], ["Ba", 0.4498, 0.8739, 0.9544], ["O", 0.4043, 0.0449, 0.1211], ["O", 0.1127, 0.8223, 0.5201], ["O", 0.5767, 0.7198, 0.5748], ["Ti", 0.5357, 0.8145, 0.2899], ["O", 0.9482, 0.9583, 0.416], ["Ba", 0.4006, 0.2921, 0.6647], ["Ti", 0.0909, 0.3898, 0.0482], ["O", 0.1875, 0.2946, 0.0021], ["O", 0.2561, 0.6989, 0.7089], ["O", 0.8093, 0.7089, 0.0835], ["O", 0.1622, 0.5214, 0.0976], ["O", 0.3294, 0.9907, 0.6434], ["O", 0.8016, 0.3229, 0.5921], ["Ba", 0.619, 0.2734, 0.4569], ["Ba", 0.5592, 0.1818, 0.0568], ["O", 0.7417, 0.7144, 0.7506], ["O", 0.1303, 0.0542, 0.7308], ["O", 0.0307, 0.7505, 0.3146], ["Ba", 0.0965, 0.838, 0.7697], ["O", 0.3068, 0.1791, 0.8079], ["O", 0.5824, 0.2707, 0.8549], ["O", 0.9986, 0.417, 0.9365], ["Ti", 0.9892, 0.8194, 0.4401], ["O", 0.0038, 0.0556, 0.1627], ["Ba", 0.3583, 0.5083, 0.227], ["Ti", 0.3817, 0.0458, 0.2656], ["O", 0.5507, 0.8523, 0.7527], ["Ti", 0.272, 0.0412, 0.7708], ["O", 0.967, 0.3868, 0.4085], ["O", 0.296, 0.477, 0.7225], ["O", 0.7443, 0.4606, 0.8024], ["Ti", 0.1978, 0.6507, 0.0243], ["O", 0.8782, 0.7326, 0.4942], ["Ba", 0.819, 0.287, 0.9024], ["O", 0.9737, 0.6705, 0.7177], ["Ti", 0.6634, 0.7136, 0.0753], ["O", 0.0003, 0.1916, 0.5316], ["O", 0.2285, 0.739, 0.1345], ["O", 0.2739, 0.2232, 0.4961], ["O", 0.7946, 0.5673, 0.5955], ["Ba", 0.1606, 0.0392, 0.5245], ["Ba", 0.5646, 0.4813, 0.9079], ["Ti", 0.8582, 0.7265, 0.6492], ["Ba", 0.0834, 0.2028, 0.3145], ["O", 0.5022, 0.3779, 0.1362], ["Ba", 0.7494, 0.911, 0.8525], ["O", 0.9886, 0.1572, 0.9455], ["O", 0.7537, 0.117, 0.7766], ["O", 0.4316, 0.9178, 0.3354], ["Ti", 0.9495, 0.3299, 0.5436], ["Ba", 0.0664, 0.5299, 0.2982], ["O", 0.0803, 0.7061, 0.9572], ["Ba", 0.5079, 0.9416, 0.5652], ["O", 0.8806, 0.8714, 0.676]]}, "structure_after_r2scan": {"lattice_angstrom": [[12.412, -0.27, 0.062], [-0.27, 12.376, -0.478], [0.062, -0.478, 11.686]], "sites_fractional": [["O", 0.5767, 0.0397, 0.8838], ["Ba", 0.1369, 0.2937, 0.8034], ["Ti", 0.9449, 0.0905, 0.0211], ["O", 0.994, 0.3852, 0.692], ["Ba", 0.2266, 0.1545, 0.057], ["Ba", 0.2425, 0.7601, 0.3736], ["O", 0.6136, 0.6742, 0.9232], ["O", 0.4361, 0.3737, 0.4099], ["O", 0.0204, 0.3708, 0.19], ["O", 0.2649, 0.9565, 0.8905], ["Ba", 0.8199, 0.0525, 0.5484], ["O", 0.7505, 0.1331, 0.349], ["Ti", 0.5934, 0.7101, 0.7345], ["O", 0.6367, 0.8345, 0.3638], ["Ti", 0.7193, 0.4477, 0.6562], ["Ba", 0.8886, 0.619, 0.9083], ["Ba", 0.7765, 0.9597, 0.2386], ["O", 0.4662, 0.613, 0.7596], ["Ba", 0.6911, 0.6285, 0.4035], ["O", 0.5562, 0.8047, 0.1333], ["Ti", 0.6461, 0.4452, 0.1587], ["Ba", 0.0674, 0.8916, 0.1552], ["O", 0.2314, 0.0315, 0.2855], ["O", 0.4397, 0.1408, 0.3555], ["O", 0.5768, 0.4214, 0.634], ["Ti", 0.3483, 0.259, 0.3764], ["O", 0.4661, 0.6683, 0.3282], ["O", 0.6822, 0.5934, 0.1461], ["Ti", 0.321, 0.5982, 0.7918], ["O", 0.2168, 0.5652, 0.4105], ["Ba", 0.4177, 0.552, 0.5312], ["O", 0.7992, 0.1051, 0.0536], ["O", 0.9653, 0.9565, 0.954], ["O", 0.3056, 0.6275, 0.9499], ["O", 0.7244, 0.3568, 0.0663], ["O", 0.6837, 0.4138, 0.3002], ["O", 0.2742, 0.281, 0.2497], ["O", 0.5791, 0.1114, 0.624], ["Ti", 0.6262, 0.1267, 0.7743], ["Ba", 0.8356, 0.2699, 0.2187], ["Ba", 0.111, 0.5451, 0.6062], ["Ba", 0.4282, 0.867, 0.9608], ["O", 0.4096, 0.0405, 0.1235], ["O", 0.1048, 0.8443, 0.5284], ["O", 0.573, 0.7023, 0.5813], ["Ti", 0.517, 0.7968, 0.2871], ["O", 0.9327, 0.9418, 0.3896], ["Ba", 0.4159, 0.2558, 0.6632], ["Ti", 0.0841, 0.4226, 0.0638], ["O", 0.2017, 0.3538, 0.017], ["O", 0.2499, 0.6859, 0.7119], ["O", 0.7813, 0.7902, 0.0537], ["O", 0.1435, 0.5581, 0.1298], ["O", 0.3399, 0.0262, 0.6421], ["O", 0.7831, 0.3184, 0.595], ["Ba", 0.6198, 0.2573, 0.4448], ["Ba", 0.5661, 0.1828, 0.0484], ["O", 0.7477, 0.7309, 0.7474], ["O", 0.1405, 0.072, 0.7407], ["O", 0.0434, 0.7613, 0.3153], ["Ba", 0.0884, 0.8516, 0.7819], ["O", 0.3221, 0.1881, 0.8434], ["O", 0.5978, 0.2587, 0.8421], ["O", 0.9949, 0.4483, 0.9513], ["Ti", 0.9793, 0.821, 0.4492], ["O", 0.012, 0.0966, 0.1601], ["Ba", 0.3331, 0.4806, 0.2133], ["Ti", 0.373, 0.0239, 0.2694], ["O", 0.5498, 0.8403, 0.7701], ["Ti", 0.2764, 0.0542, 0.7823], ["O", 0.9814, 0.3936, 0.4486], ["O", 0.2839, 0.4637, 0.7276], ["O", 0.742, 0.4723, 0.8075], ["Ti", 0.1915, 0.6734, 0.0436], ["O", 0.8939, 0.6886, 0.4671], ["Ba", 0.8364, 0.2994, 0.8733], ["O", 0.9663, 0.6723, 0.7135], ["Ti", 0.659, 0.7131, 0.0636], ["O", 0.9842, 0.1866, 0.5361], ["O", 0.2464, 0.7775, 0.141], ["O", 0.2582, 0.2401, 0.4948], ["O", 0.7703, 0.5643, 0.5874], ["Ba", 0.1547, 0.0492, 0.5247], ["Ba", 0.5472, 0.4632, 0.8879], ["Ti", 0.8555, 0.7108, 0.6321], ["Ba", 0.0836, 0.2333, 0.3337], ["O", 0.5109, 0.4072, 0.1112], ["Ba", 0.761, 0.9211, 0.872], ["O", 0.0052, 0.2013, 0.9491], ["O", 0.7688, 0.1053, 0.7671], ["O", 0.4171, 0.8991, 0.3376], ["Ti", 0.9335, 0.3209, 0.5667], ["Ba", 0.0153, 0.5544, 0.321], ["O", 0.0808, 0.7286, 0.9766], ["Ba", 0.5016, 0.9161, 0.5733], ["O", 0.8875, 0.8555, 0.6146]]}, "run_times": ["r²SCAN and HSE06 on the channel's crystal in our DFT code (4 atoms): 11 s on 16 vCPUs (Intel Xeon).", "melt, quench and vibrations of the glass with PET-MAD, 6 runs (96 atoms): 1,860 to 1,978 s each on 4 vCPUs (AMD EPYC).", "r²SCAN relaxation of the glass in our DFT code, 6 runs (96 atoms): 281 to 970 s each on 16 vCPUs (AMD EPYC, Intel Xeon).", "levels of the glass in our DFT code, once with HSE06 and twice with dielectric-dependent PBE0, 6 runs (96 atoms): 340 to 769 s each on 16 vCPUs (AMD EPYC, Intel Xeon).", "melt and quench of the insulator on the channel with PET-MAD, 10 runs (278 atoms): 616 to 1,080 s each on 16 vCPUs (AMD EPYC, Intel Xeon).", "r²SCAN relaxation of the stack in our DFT code, 10 runs (368 atoms): 624 to 1,357 s each on 16 vCPUs (Intel Xeon)."]}